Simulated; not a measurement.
{"subject": "Si with Se on 1.56% of the Si sites (7.7×10²⁰ cm⁻³)", "series": ["Dopants on 1.56% of the Si sites of Si (7.7×10²⁰ cm⁻³)", "Se in Si"], "host": {"name": "Si", "space_group": "Fd-3m", "conventional_vectors_ang": {"a": [5.444, 0.0, 0.0], "b": [0.0, 5.444, 0.0], "c": [0.0, 0.0, 5.444]}, "about": "Its lattice was relaxed beforehand in our DFT code, with r²SCAN.", "conduction_edge_at": "0.83 of the way from Γ to X", "valence_edge_at": "Γ"}, "cell": {"about": "One neutral dopant in a periodic cell with the undoped lattice, so the dopants form an ordered array, all of them substitutional, with no pairs, clusters or compensating defects. It doesn't show whether so much can be dissolved, or how much of it would be active in a real sample. In particular, one neutral dopant can't form a negative DX centre by taking another's electron.", "formula": "Si63Se", "nearest_dopants_apart_ang": 10.9, "vectors_ang": [[10.889, 0.0, 0.0], [0.0, 10.889, 0.0], [0.0, 0.0, 10.889]]}, "structure": {"method": "r²SCAN in VASP 6.6.1 (our patched build), on a k-mesh of 3×3×3, through Γ, with our own optimiser. PBEsol first relaxed 6 starts with no symmetry in a cell of 64 atoms: the dopant on its site, with its neighbours moved out or in, with a bond broken in either of two ways, and shaken. r²SCAN then relaxed the lowest few there, each with the symmetry that it nearly had, and the best once more with no symmetry and a bond stretched. A form with less symmetry is taken only if it's lower by about 0.03 eV. In r²SCAN, a dopant whose valence differs from the replaced atom's began with a moment, and unless one is given lost it, or was lower without it. A hybrid's own relaxation, which wasn't run, might trap a carrier that this leaves free.", "known_error": "The search can miss a lower form for a dopant with two or more spare electrons. ", "site": "Si site, beside 4 Si", "point_group": "-43m", "keeps_the_site's_symmetry": true, "dopant's_move_ang": 0.0, "bonds_ang": ["Si 2.538", "Si 2.538", "Si 2.538", "Si 2.538"], "the_replaced_atom's_bonds_ang": ["Si 2.357", "Si 2.357", "Si 2.357", "Si 2.357"], "atoms_near_the_dopant_ang": ["Se 0.000 0.000 0.000", "Si -1.465 -1.465 -1.465", "Si -1.465 1.465 1.465", "Si 1.465 -1.465 1.465", "Si 1.465 1.465 -1.465", "Si 0.016 2.737 2.737", "Si -0.016 2.737 -2.737", "Si -0.016 -2.737 2.737", "Si 0.016 -2.737 -2.737", "Si 2.737 0.016 2.737", "Si 2.737 -0.016 -2.737", "Si 2.737 2.737 0.016", "Si 2.737 -2.737 -0.016", "Si -2.737 -0.016 2.737", "Si -2.737 0.016 -2.737", "Si -2.737 2.737 -0.016", "Si -2.737 -2.737 0.016"]}, "lattice_strain": {"method": "r²SCAN in VASP 6.6.1 (our patched build): the doped cell's stress, less the undoped cell's and corrected for the plane waves' cutoff and the forces left on its atoms, over the host's stiffness. This is the strain that would free the cell, to first order, averaged over the dopant's orientations. It includes the free carriers' own effect. The bands below are at the undoped lattice, and the gap's further change is the undoped host's under this strain, in r²SCAN.", "known_error": "Against measured lattices, for 17 dopants in Si, Ge, diamond, GaAs, GaSb and two oxides, the median error in the strain over the dopants' density was 0.25 Å³, or 9%, with every sign right, which passed our check. In those oxides, Nb's in SrTiO₃ was 1% too large, and Sn's in In₂O₃ 37% too small. It has no layered host.", "mean_linear_strain_percent": 0.1, "linear_strain_over_the_dopants'_density_ang3": 1.3, "gap's_further_change_eV": 0.005}, "bands": {"method": "Each method is a self-consistent run in VASP 6.6.1 (our patched build) on the structure above, with a Gaussian smearing of 0.08 eV and no spin–orbit coupling. Our own script unfolds its orbitals by projecting them on the host's Bloch states. A doped cell's band edge is where most of the weight of the host's edge state has gone, so the dopant's own states may lie in the gap beyond it. Where the dopant splits degenerate states, an edge or valley is the mean of those that fold onto one k-point of the cell. Changes are from the same cell with no dopant, and an edge's own shift is against the mean potential at the cores of the host's atoms beyond the dopant's neighbours. A share on an atom is that of the weight within all the atoms' spheres. Carriers count as free where over half of their orbital (or 35%, if that gives a whole number of them) lies on the host's few states nearest the edge, or nearly all on its nearest dozen, and the edge itself holds some. Two filled orbitals that share one such state evenly count as one. The plane waves reach 330 eV, with the PAW files Se_GW and Si_GW. Levels are from the doped cell's valence edge, and their ranges are over the k-points that were run. The dopant's own are the states with over a quarter of their weight on it, within the energies that were looked at. For these levels, an edge that isn't well defined is taken as the undoped cell's, aligned by the potential at the cores, or, in a cell with no free carriers or partly filled band, as its lowest empty level, if that is higher.", "known_error": "Which of a dopant's carriers are bound, and its own levels, weren't checked against measurements, and one dopant in a cell can't be a mixture of charge states. Mo on 6.25% of In₂O₃'s In sites has no free electrons here in HSE06, though measured Mo-doped films have 2 to 5×10²⁰ cm⁻³. In our tests on F in ZnO and Al in Si, a cutoff of 620 eV with finer grids moved the meta-GGAs' change of gap, Fermi level and mass by at most 1%. For Al in 54 atoms of Si, a finer k-mesh moved HSE06's by 3%, 1% and under 1%. The array's shape matters. For 147 dopants in two shapes of cell, scaled to one concentration, r²SCAN's change of gap differed by a median of 0.012 eV (28% of it), and for one in ten by over 0.04 eV, or more than its own size.", "HSE06, a screened hybrid": {"k_mesh": "2×2×2, shifted off Γ", "spin": "It was run without spin.", "outcome": "The dopant mixes so strongly with the host's conduction band that its electrons are neither clearly free nor clearly bound, so they are given no number, Fermi level or mass.", "undoped_gap_eV": 1.142, "conduction_edge": {"note": "It isn't well defined, since the dopant spreads its weight over levels that lie well apart.", "split_between": [{"shift_eV": -0.313, "weight_percent": 48}, {"shift_eV": 0.027, "weight_percent": 27}, {"shift_eV": 0.28, "weight_percent": 22}]}, "valence_edge": {"shift_eV": -0.09, "weight_kept_percent": 97, "on_the_dopant_percent": 1.8}, "gap_between_the_cell's_filled_and_empty_bands_at_the_k_points_run_eV": 0.024, "impurity_bands_in_the_gap": [{"range_at_its_few_k_points_eV": [0.59, 1.16], "on_the_dopant_percent": 14, "on_its_neighbours_percent": 36, "can_hold_electrons": 2}], "energies_looked_at_eV": [-1.2, 3.2], "notes": ["Its k-mesh is too coarse to give a wide band's mean level or filling, and may part one such band into several entries."]}, "r²SCAN, a meta-GGA": {"k_mesh": "6×6×6, shifted off Γ", "spin": "It was started with a moment, and lost it.", "outcome": "The dopant mixes so strongly with the host's conduction band that its electrons are neither clearly free nor clearly bound, so they are given no number, Fermi level or mass.", "undoped_gap_eV": 0.779, "conduction_edge": {"note": "It isn't well defined, since the dopant spreads its weight over levels that lie well apart.", "split_between": [{"shift_eV": -0.233, "weight_percent": 57}, {"shift_eV": 0.03, "weight_percent": 21}, {"shift_eV": 0.292, "weight_percent": 19}]}, "valence_edge": {"shift_eV": -0.095, "weight_kept_percent": 97, "on_the_dopant_percent": 1.9}, "impurity_bands_in_the_gap": [{"mean_eV": 0.8, "range_eV": [0.36, 0.98], "filled_percent": 89, "on_the_dopant_percent": 13, "on_its_neighbours_percent": 36, "can_hold_electrons": 2}], "energies_looked_at_eV": [-1.2, 2.4]}, "TASK, a meta-GGA made for band gaps": {"k_mesh": "6×6×6, shifted off Γ", "spin": "It was started with a moment, and lost it.", "outcome": "The dopant mixes so strongly with the host's conduction band that its electrons are neither clearly free nor clearly bound, so they are given no number, Fermi level or mass.", "undoped_gap_eV": 1.024, "conduction_edge": {"note": "It isn't well defined, since the dopant spreads its weight over levels that lie well apart.", "split_between": [{"shift_eV": -0.302, "weight_percent": 49}, {"shift_eV": 0.001, "weight_percent": 23}, {"shift_eV": 0.277, "weight_percent": 25}]}, "valence_edge": {"shift_eV": -0.102, "weight_kept_percent": 97, "on_the_dopant_percent": 2.0}, "gap_between_the_cell's_filled_and_empty_bands_at_the_k_points_run_eV": -0.102, "impurity_bands_in_the_gap": [{"mean_eV": 0.98, "range_eV": [0.52, 1.16], "filled_percent": 93, "on_the_dopant_percent": 14, "on_its_neighbours_percent": 37, "can_hold_electrons": 2}], "energies_looked_at_eV": [-1.2, 2.8], "notes": ["The cell's own gap is negative, as its filled and empty bands overlap."]}, "LAK, a meta-GGA made for gaps and bonding": {"k_mesh": "6×6×6, shifted off Γ", "spin": "It was started with a moment, and lost it.", "outcome": "The dopant mixes so strongly with the host's conduction band that its electrons are neither clearly free nor clearly bound, so they are given no number, Fermi level or mass.", "undoped_gap_eV": 1.137, "conduction_edge": {"note": "It isn't well defined, since the dopant spreads its weight over levels that lie well apart.", "split_between": [{"shift_eV": -0.275, "weight_percent": 48}, {"shift_eV": 0.002, "weight_percent": 26}, {"shift_eV": 0.263, "weight_percent": 23}]}, "valence_edge": {"shift_eV": -0.092, "weight_kept_percent": 97, "on_the_dopant_percent": 1.8}, "gap_between_the_cell's_filled_and_empty_bands_at_the_k_points_run_eV": -0.091, "impurity_bands_in_the_gap": [{"mean_eV": 1.09, "range_eV": [0.67, 1.26], "filled_percent": 93, "on_the_dopant_percent": 14, "on_its_neighbours_percent": 38, "can_hold_electrons": 2}], "energies_looked_at_eV": [-1.1, 2.7], "notes": ["The cell's own gap is negative, as its filled and empty bands overlap."]}}, "run_times": ["PBEsol relaxation of a doped cell in VASP, 6 runs (64 atoms): 186 to 320 s each on 8 vCPUs (AMD EPYC, Intel Xeon).", "r²SCAN relaxation of a doped cell in VASP, 3 runs (64 atoms): 412 to 665 s each on 16 vCPUs (AMD EPYC).", "r²SCAN relaxation of a doped cell in VASP (64 atoms): 895 s on 32 vCPUs (AMD EPYC).", "r²SCAN bands of the doped cell in VASP (64 atoms): 456 s on 16 vCPUs (AMD EPYC).", "r²SCAN stress of the doped cell in VASP (64 atoms): 1,730 s on 16 vCPUs (AMD EPYC).", "r²SCAN stress of the undoped cell in VASP (64 atoms): 514 s on 16 vCPUs (AMD EPYC).", "r²SCAN bands of the doped cell in VASP (64 atoms): 644 s on 32 vCPUs (AMD EPYC).", "r²SCAN bands of the undoped cell in VASP (64 atoms): 405 s on 32 vCPUs (AMD EPYC).", "r²SCAN bands of the undoped cell with carriers in a uniform background in VASP (64 atoms): 288 s on 32 vCPUs (AMD EPYC).", "TASK bands of the doped cell in VASP (64 atoms): 735 s on 32 vCPUs (AMD EPYC).", "TASK bands of the undoped cell in VASP (64 atoms): 589 s on 16 vCPUs (AMD EPYC).", "LAK bands of the doped cell in VASP (64 atoms): 702 s on 32 vCPUs (AMD EPYC).", "LAK bands of the undoped cell in VASP (64 atoms): 493 s on 16 vCPUs (AMD EPYC).", "HSE06 bands of the doped cell in VASP (64 atoms): 1,050 s on 32 vCPUs (AMD EPYC).", "HSE06 bands of the undoped cell in VASP (64 atoms): 1,110 s on 32 vCPUs (AMD EPYC).", "HSE06 bands of the undoped cell with carriers in a uniform background in VASP (64 atoms): 942 s on 32 vCPUs (AMD EPYC)."]}